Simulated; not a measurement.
{"material": "amorphous Y₀.₉Ba₀.₁O₀.₈₈N₀.₃₈ on 4H-SiC", "family": "amorphous insulators on GaN and silicon carbide", "design": {"channel": "4H-SiC", "host": "Y", "guest": "Ba", "share": 0.1, "nitrogen": 0.3}, "what": "one periodic stack of partly crystallised Y₀.₉Ba₀.₁O₀.₈₈N₀.₃₈ and 4H-SiC(0001), with two interfaces", "formula": "Ba4Y36C120H24N18O43Si120", "method": "Quenched from the melt with the learned potential PET-MAD, and partly relaxed in r²SCAN with the channel's inner planes held. The barriers use this stack's line-up, HSE06 edges for the channel, and dielectric-dependent PBE0 edges for the vibrating glass. The channel is two mirrored halves, whose backs are capped with hydrogen and face each other across a gap.", "check_against_measurements": {"summary": "Barriers for holes were compared with 18 photoemission values from three groups, mostly of simple oxides on GaN. A change of insulator within one group's values was 0.63 eV off, against 1.03 eV for predicting no change, but among the metal oxides alone it was hardly better than predicting no change. Barriers for electrons failed the same check (1.6 eV off, no better than no change), and oxynitrides, the interface's own dipole and the other properties are unchecked.", "properties": {"barrier for holes": {"bar": "missed, with an error in a change of 0.63 eV, where 0.5 was allowed and predicting no change gives 1.03", "least_change_taken_as_resolved": "0.65 eV"}}, "failed": {"barrier for electrons": "an error in a change of 1.63 eV, against a bar of 0.50 and 1.60 for predicting no change"}}, "known_limit": "Against 12 measured cases on GaN and SiC, ten of this method's conduction edges were within about 0.8 eV, as often high as low. MgO's was about 3 eV too low, and that of an oxide of Al and Ti 1.5 eV too high. So a change in the barrier for electrons between insulators was no better than predicting none.", "caveats": ["By our own rule, a cell is partly crystallised if its cations' strongest Bragg peak is over half a perfect crystal's. Glassy ones have 0.15 to 0.4 of it, and some lie between.", "The hybrid's gaps of these glasses can miss those of real films by about 2 eV either way. Silica's is 9.9 eV against a measured 8.9 (Afanas'ev and Stesmans, 2000), and MgO's barriers on GaN are 2.3 eV for holes and 0.1 for electrons, against a measured 1.2 and 2.8 (Supardan and colleagues, 2019)."], "quench_ps": 13.8, "partly_crystallised": true, "strongest_bragg_peak_of_the_cations": 0.53, "barriers_ev": {"electrons": -0.482, "holes": 0.629}, "r2scan_gap_at_one_k_point_ev": 0.976, "largest_force_left_ev_angstrom": 0.146, "structure_from_learned_potential": {"lattice_angstrom": [[9.228, 5.328, 0.0], [-9.228, 5.328, 0.0], [0.0, 0.0, 48.017]], "sites_fractional": [["Si", 0.0121, 0.509, 0.5756], ["Si", 0.1684, 0.8389, 0.5701], ["Si", 0.9995, 0.0068, 0.5714], ["Si", 0.1641, 0.3353, 0.5591], ["Si", 0.3362, 0.6688, 0.5711], ["Si", 0.3327, 0.17, 0.57], ["Si", 0.4949, 0.4965, 0.57], ["Si", 0.6668, 0.8301, 0.5725], ["Si", 0.4993, 0.0012, 0.573], ["Si", 0.6679, 0.3446, 0.5735], ["Si", 0.8435, 0.6752, 0.5714], ["Si", 0.8304, 0.1697, 0.5724], ["C", 0.1706, 0.6716, 0.5581], ["C", 0.3351, 0.004, 0.5576], ["C", 0.1656, 0.168, 0.5563], ["C", 0.3328, 0.5024, 0.5561], ["C", 0.5031, 0.8352, 0.5583], ["C", 0.4995, 0.3346, 0.5572], ["C", 0.6676, 0.6649, 0.5587], ["C", 0.8312, 0.0024, 0.5589], ["C", 0.666, 0.1722, 0.5594], ["C", 0.8409, 0.5058, 0.5594], ["C", 0.003, 0.842, 0.5574], ["C", 0.9969, 0.3354, 0.5581], ["Si", 0.1667, 0.6676, 0.5189], ["Si", 0.3345, 0.0006, 0.5185], ["Si", 0.1663, 0.1652, 0.5169], ["Si", 0.3347, 0.5018, 0.5168], ["Si", 0.5007, 0.8344, 0.519], ["Si", 0.5011, 0.3334, 0.5183], ["Si", 0.6673, 0.6663, 0.5189], ["Si", 0.8319, 0.9998, 0.519], ["Si", 0.666, 0.1674, 0.5195], ["Si", 0.8351, 0.5013, 0.5197], ["Si", 1.0, 0.8343, 0.5184], ["Si", 0.9973, 0.3338, 0.5178], ["C", 0.1667, 0.5, 0.5053], ["C", 0.3333, 0.8333, 0.5053], ["C", 0.1667, 1.0, 0.5053], ["C", 0.3333, 0.3333, 0.5053], ["C", 0.5, 0.6667, 0.5053], ["C", 0.5, 0.1667, 0.5053], ["C", 0.6667, 0.5, 0.5053], ["C", 0.8333, 0.8333, 0.5053], ["C", 0.6667, 1.0, 0.5053], ["C", 0.8333, 0.3333, 0.5053], ["C", 0.0, 0.6667, 0.5053], ["C", 0.0, 0.1667, 0.5053], ["Si", 0.1667, 0.5, 0.4658], ["Si", 0.3333, 0.8333, 0.4658], ["Si", 0.1667, 1.0, 0.4658], ["Si", 0.3333, 0.3333, 0.4658], ["Si", 0.5, 0.6667, 0.4658], ["Si", 0.5, 0.1667, 0.4658], ["Si", 0.6667, 0.5, 0.4658], ["Si", 0.8333, 0.8333, 0.4658], ["Si", 0.6667, 1.0, 0.4658], ["Si", 0.8333, 0.3333, 0.4658], ["Si", 0.0, 0.6667, 0.4658], ["Si", 0.0, 0.1667, 0.4658], ["C", 0.1667, 0.6667, 0.4527], ["C", 0.3333, 0.0, 0.4527], ["C", 0.1667, 0.1667, 0.4527], ["C", 0.3333, 0.5, 0.4527], ["C", 0.5, 0.8333, 0.4527], ["C", 0.5, 0.3333, 0.4527], ["C", 0.6667, 0.6667, 0.4527], ["C", 0.8333, 0.0, 0.4527], ["C", 0.6667, 0.1667, 0.4527], ["C", 0.8333, 0.5, 0.4527], ["C", 0.0, 0.8333, 0.4527], ["C", 0.0, 0.3333, 0.4527], ["Si", 0.1667, 0.6667, 0.4134], ["Si", 0.3333, 0.0, 0.4134], ["Si", 0.1667, 0.1667, 0.4134], ["Si", 0.3333, 0.5, 0.4134], ["Si", 0.5, 0.8333, 0.4134], ["Si", 0.5, 0.3333, 0.4134], ["Si", 0.6667, 0.6667, 0.4134], ["Si", 0.8333, 0.0, 0.4134], ["Si", 0.6667, 0.1667, 0.4134], ["Si", 0.8333, 0.5, 0.4134], ["Si", 0.0, 0.8333, 0.4134], ["Si", 0.0, 0.3333, 0.4134], ["C", 1.0, 0.5, 0.4004], ["C", 0.1667, 0.8333, 0.4004], ["C", 0.0, 0.0, 0.4004], ["C", 0.1667, 0.3333, 0.4004], ["C", 0.3333, 0.6667, 0.4004], ["C", 0.3333, 0.1667, 0.4004], ["C", 0.5, 0.5, 0.4004], ["C", 0.6667, 0.8333, 0.4004], ["C", 0.5, 1.0, 0.4004], ["C", 0.6667, 0.3333, 0.4004], ["C", 0.8333, 0.6667, 0.4004], ["C", 0.8333, 0.1667, 0.4004], ["Si", 1.0, 0.5, 0.361], ["Si", 0.1667, 0.8333, 0.361], ["Si", 0.0, 0.0, 0.361], ["Si", 0.1667, 0.3333, 0.361], ["Si", 0.3333, 0.6667, 0.361], ["Si", 0.3333, 0.1667, 0.361], ["Si", 0.5, 0.5, 0.361], ["Si", 0.6667, 0.8333, 0.361], ["Si", 0.5, 1.0, 0.361], ["Si", 0.6667, 0.3333, 0.361], ["Si", 0.8333, 0.6667, 0.361], ["Si", 0.8333, 0.1667, 0.361], ["C", 0.1667, 0.6667, 0.3478], ["C", 0.3333, 0.0, 0.3478], ["C", 0.1667, 0.1667, 0.3478], ["C", 0.3333, 0.5, 0.3478], ["C", 0.5, 0.8333, 0.3478], ["C", 0.5, 0.3333, 0.3478], ["C", 0.6667, 0.6667, 0.3478], ["C", 0.8333, 0.0, 0.3478], ["C", 0.6667, 0.1667, 0.3478], ["C", 0.8333, 0.5, 0.3478], ["C", 0.0, 0.8333, 0.3478], ["C", 0.0, 0.3333, 0.3478], ["H", 0.1667, 0.6667, 0.3256], ["H", 0.3333, 0.0, 0.3256], ["H", 0.1667, 0.1667, 0.3256], ["H", 0.3333, 0.5, 0.3256], ["H", 0.5, 0.8333, 0.3256], ["H", 0.5, 0.3333, 0.3256], ["H", 0.6667, 0.6667, 0.3256], ["H", 0.8333, 0.0, 0.3256], ["H", 0.6667, 0.1667, 0.3256], ["H", 0.8333, 0.5, 0.3256], ["H", 0.0, 0.8333, 0.3256], ["H", 0.0, 0.3333, 0.3256], ["Si", 0.002, 0.5149, 0.9978], ["Si", 0.1808, 0.8425, 0.0012], ["Si", 0.0007, 0.9958, 0.9958], ["Si", 0.1681, 0.3349, 0.9952], ["Si", 0.3308, 0.6665, 0.9987], ["Si", 0.3361, 0.1721, 0.9999], ["Si", 0.5026, 0.5115, 0.9978], ["Si", 0.6644, 0.8309, 0.0059], ["Si", 0.5113, 1.0, 0.0002], ["Si", 0.6648, 0.3327, 0.997], ["Si", 0.8339, 0.6674, 0.0], ["Si", 0.8356, 0.1708, 0.0091], ["C", 0.1689, 0.6701, 0.0136], ["C", 0.3457, 0.0085, 0.0136], ["C", 0.1636, 0.1661, 0.0114], ["C", 0.3314, 0.5002, 0.012], ["C", 0.4987, 0.8303, 0.0141], ["C", 0.5023, 0.3405, 0.012], ["C", 0.6709, 0.6693, 0.0144], ["C", 0.8349, 0.0007, 0.0124], ["C", 0.6687, 0.1695, 0.0142], ["C", 0.8316, 0.5, 0.0125], ["C", 0.0045, 0.8346, 0.0122], ["C", 0.0026, 0.3406, 0.0108], ["Si", 0.1664, 0.6668, 0.0523], ["Si", 0.3355, 0.0018, 0.0525], ["Si", 0.1665, 0.1668, 0.0511], ["Si", 0.3326, 0.4988, 0.0513], ["Si", 0.4986, 0.8319, 0.0532], ["Si", 0.5003, 0.3352, 0.0514], ["Si", 0.6668, 0.6659, 0.0533], ["Si", 0.8343, 0.9994, 0.0533], ["Si", 0.6657, 0.1678, 0.0534], ["Si", 0.833, 0.5002, 0.0517], ["Si", 0.0014, 0.8339, 0.0517], ["Si", 0.002, 0.3364, 0.0522], ["C", 0.1667, 0.5, 0.0654], ["C", 0.3333, 0.8333, 0.0654], ["C", 0.1667, 1.0, 0.0654], ["C", 0.3333, 0.3333, 0.0654], ["C", 0.5, 0.6667, 0.0654], ["C", 0.5, 0.1667, 0.0654], ["C", 0.6667, 0.5, 0.0654], ["C", 0.8333, 0.8333, 0.0654], ["C", 0.6667, 1.0, 0.0654], ["C", 0.8333, 0.3333, 0.0654], ["C", 0.0, 0.6667, 0.0654], ["C", 0.0, 0.1667, 0.0654], ["Si", 0.1667, 0.5, 0.1049], ["Si", 0.3333, 0.8333, 0.1049], ["Si", 0.1667, 1.0, 0.1049], ["Si", 0.3333, 0.3333, 0.1049], ["Si", 0.5, 0.6667, 0.1049], ["Si", 0.5, 0.1667, 0.1049], ["Si", 0.6667, 0.5, 0.1049], ["Si", 0.8333, 0.8333, 0.1049], ["Si", 0.6667, 1.0, 0.1049], ["Si", 0.8333, 0.3333, 0.1049], ["Si", 0.0, 0.6667, 0.1049], ["Si", 0.0, 0.1667, 0.1049], ["C", 0.1667, 0.6667, 0.118], ["C", 0.3333, 0.0, 0.118], ["C", 0.1667, 0.1667, 0.118], ["C", 0.3333, 0.5, 0.118], ["C", 0.5, 0.8333, 0.118], ["C", 0.5, 0.3333, 0.118], ["C", 0.6667, 0.6667, 0.118], ["C", 0.8333, 0.0, 0.118], ["C", 0.6667, 0.1667, 0.118], ["C", 0.8333, 0.5, 0.118], ["C", 0.0, 0.8333, 0.118], ["C", 0.0, 0.3333, 0.118], ["Si", 0.1667, 0.6667, 0.1573], ["Si", 0.3333, 0.0, 0.1573], ["Si", 0.1667, 0.1667, 0.1573], ["Si", 0.3333, 0.5, 0.1573], ["Si", 0.5, 0.8333, 0.1573], ["Si", 0.5, 0.3333, 0.1573], ["Si", 0.6667, 0.6667, 0.1573], ["Si", 0.8333, 0.0, 0.1573], ["Si", 0.6667, 0.1667, 0.1573], ["Si", 0.8333, 0.5, 0.1573], ["Si", 0.0, 0.8333, 0.1573], ["Si", 0.0, 0.3333, 0.1573], ["C", 1.0, 0.5, 0.1703], ["C", 0.1667, 0.8333, 0.1703], ["C", 0.0, 0.0, 0.1703], ["C", 0.1667, 0.3333, 0.1703], ["C", 0.3333, 0.6667, 0.1703], ["C", 0.3333, 0.1667, 0.1703], ["C", 0.5, 0.5, 0.1703], ["C", 0.6667, 0.8333, 0.1703], ["C", 0.5, 1.0, 0.1703], ["C", 0.6667, 0.3333, 0.1703], ["C", 0.8333, 0.6667, 0.1703], ["C", 0.8333, 0.1667, 0.1703], ["Si", 1.0, 0.5, 0.2097], ["Si", 0.1667, 0.8333, 0.2097], ["Si", 0.0, 0.0, 0.2097], ["Si", 0.1667, 0.3333, 0.2097], ["Si", 0.3333, 0.6667, 0.2097], ["Si", 0.3333, 0.1667, 0.2097], ["Si", 0.5, 0.5, 0.2097], ["Si", 0.6667, 0.8333, 0.2097], ["Si", 0.5, 1.0, 0.2097], ["Si", 0.6667, 0.3333, 0.2097], ["Si", 0.8333, 0.6667, 0.2097], ["Si", 0.8333, 0.1667, 0.2097], ["C", 0.1667, 0.6667, 0.2229], ["C", 0.3333, 0.0, 0.2229], ["C", 0.1667, 0.1667, 0.2229], ["C", 0.3333, 0.5, 0.2229], ["C", 0.5, 0.8333, 0.2229], ["C", 0.5, 0.3333, 0.2229], ["C", 0.6667, 0.6667, 0.2229], ["C", 0.8333, 0.0, 0.2229], ["C", 0.6667, 0.1667, 0.2229], ["C", 0.8333, 0.5, 0.2229], ["C", 0.0, 0.8333, 0.2229], ["C", 0.0, 0.3333, 0.2229], ["H", 0.1667, 0.6667, 0.2452], ["H", 0.3333, 0.0, 0.2452], ["H", 0.1667, 0.1667, 0.2452], ["H", 0.3333, 0.5, 0.2452], ["H", 0.5, 0.8333, 0.2452], ["H", 0.5, 0.3333, 0.2452], ["H", 0.6667, 0.6667, 0.2452], ["H", 0.8333, 0.0, 0.2452], ["H", 0.6667, 0.1667, 0.2452], ["H", 0.8333, 0.5, 0.2452], ["H", 0.0, 0.8333, 0.2452], ["H", 0.0, 0.3333, 0.2452], ["O", 0.3565, 0.5735, 0.7559], ["N", 0.2739, 0.9672, 0.6613], ["Y", 0.8935, 0.0955, 0.7078], ["N", 0.4024, 0.3542, 0.9125], ["Y", 0.4043, 0.037, 0.9418], ["O", 0.2503, 0.6743, 0.822], ["O", 0.8224, 0.6654, 0.966], ["O", 0.7342, 0.0045, 0.8515], ["N", 0.9844, 0.9915, 0.6775], ["O", 0.8051, 0.8865, 0.7311], ["N", 0.8396, 0.6922, 0.9076], ["O", 0.0621, 0.7021, 0.8655], ["O", 0.642, 0.2561, 0.7928], ["O", 0.9764, 0.4202, 0.7718], ["Y", 0.6621, 0.5821, 0.6277], ["N", 0.4111, 0.3178, 0.6692], ["O", 0.0051, 0.7509, 0.734], ["N", 0.656, 0.1919, 0.6643], ["Y", 0.8624, 0.3102, 0.8098], ["O", 0.8628, 0.7022, 0.6056], ["Ba", 0.2159, 0.3448, 0.624], ["O", 0.3123, 0.1761, 0.6033], ["N", 0.8512, 0.4825, 0.8303], ["Y", 0.633, 0.3801, 0.6872], ["O", 0.0128, 0.0298, 0.6051], ["Y", 0.3985, 0.605, 0.8029], ["Y", 0.6644, 0.9854, 0.6321], ["Y", 0.9702, 0.9009, 0.7673], ["O", 0.0223, 0.1166, 0.7844], ["O", 0.1145, 0.1332, 0.8736], ["Y", 0.028, 0.7483, 0.9418], ["Y", 0.5815, 0.1787, 0.7498], ["O", 0.6036, 0.397, 0.8693], ["O", 0.3303, 0.6789, 0.9656], ["Y", 0.0295, 0.8835, 0.8806], ["Y", 0.7602, 0.8142, 0.9377], ["Ba", 0.8722, 0.2757, 0.9422], ["O", 0.3422, 0.6528, 0.6043], ["O", 0.162, 0.8856, 0.7845], ["O", 0.3719, 0.0753, 0.723], ["Y", 0.5719, 0.8509, 0.749], ["Y", 0.8384, 0.5083, 0.8769], ["O", 0.4664, 0.4852, 0.6033], ["Y", 0.3365, 0.5309, 0.9364], ["Y", 0.3905, 0.1862, 0.8826], ["O", 0.2992, 0.5494, 0.8871], ["Y", 0.1393, 0.34, 0.7653], ["O", 0.4583, 0.9582, 0.7673], ["O", 0.3312, 0.1657, 0.9659], ["N", 0.0356, 0.5024, 0.6101], ["O", 0.9416, 0.3796, 0.8892], ["Y", 0.4754, 0.9832, 0.6887], ["O", 0.5646, 0.7363, 0.91], ["Ba", 0.3393, 0.5415, 0.7043], ["O", 0.0028, 0.5388, 0.9643], ["Y", 0.8784, 0.7755, 0.699], ["N", 0.6574, 0.3081, 0.9624], ["Y", 0.0391, 0.8939, 0.6338], ["Y", 0.2401, 0.1185, 0.69], ["N", 0.1574, 0.3355, 0.96], ["O", 0.3842, 0.794, 0.7189], ["N", 0.8345, 0.6956, 0.7887], ["Y", 0.4601, 0.1694, 0.6331], ["O", 0.5431, 0.9941, 0.9675], ["Y", 0.6051, 0.936, 0.8903], ["O", 0.597, 0.822, 0.7926], ["Y", 0.8368, 0.3652, 0.632], ["N", 0.4894, 0.9904, 0.6085], ["O", 0.4864, 0.8331, 0.66], ["O", 0.0382, 0.3093, 0.8365], ["O", 0.165, 0.8443, 0.6041], ["N", 0.563, 0.6038, 0.8347], ["Y", 0.5065, 0.5508, 0.8803], ["N", 0.6608, 0.3667, 0.609], ["Y", 0.1591, 0.1709, 0.8249], ["Y", 0.0246, 0.7221, 0.819], ["O", 0.2123, 0.8608, 0.968], ["O", 0.5145, 0.0747, 0.8995], ["O", 0.2864, 0.3676, 0.7999], ["O", 0.8116, 0.0308, 0.911], ["O", 0.8313, 0.178, 0.6069], ["Y", 0.1686, 0.1542, 0.936], ["N", 0.5251, 0.5579, 0.9637], ["O", 0.9884, 0.9017, 0.8344], ["O", 0.3739, 0.185, 0.8357], ["N", 0.976, 0.9733, 0.9609], ["Y", 0.6169, 0.4557, 0.9386], ["N", 0.1988, 0.974, 0.9134], ["N", 0.7773, 0.5967, 0.6683], ["O", 0.1095, 0.2617, 0.7214], ["Ba", 0.4273, 0.9745, 0.817], ["Y", 0.9349, 0.1742, 0.8738], ["Y", 0.8611, 0.5457, 0.7593], ["O", 0.6733, 0.8195, 0.6067], ["Y", 0.2538, 0.8601, 0.7448], ["O", 0.6771, 0.0693, 0.7255], ["Y", 0.5986, 0.4092, 0.8236], ["Y", 0.3008, 0.7904, 0.6304], ["O", 0.6842, 0.4036, 0.7326], ["Y", 0.1432, 0.5374, 0.8592], ["Y", 0.7454, 0.815, 0.8224]]}, "structure_after_r2scan": {"lattice_angstrom": [[9.228, 5.328, 0.0], [-9.228, 5.328, 0.0], [0.0, 0.0, 48.017]], "sites_fractional": [["Si", 0.0091, 0.5065, 0.5758], ["Si", 0.1669, 0.8359, 0.5698], ["Si", 0.9984, 0.0046, 0.5713], ["Si", 0.1634, 0.3335, 0.5602], ["Si", 0.335, 0.6645, 0.5702], ["Si", 0.3329, 0.1675, 0.5698], ["Si", 0.4951, 0.4947, 0.5698], ["Si", 0.6661, 0.8281, 0.5719], ["Si", 0.4961, 0.9954, 0.5725], ["Si", 0.6654, 0.3379, 0.5735], ["Si", 0.8392, 0.6714, 0.5712], ["Si", 0.8286, 0.1659, 0.5725], ["C", 0.1687, 0.6685, 0.5581], ["C", 0.3334, 0.0013, 0.5574], ["C", 0.1655, 0.1668, 0.5566], ["C", 0.3324, 0.4989, 0.5558], ["C", 0.5016, 0.8319, 0.5579], ["C", 0.4994, 0.3324, 0.5572], ["C", 0.6662, 0.6629, 0.5582], ["C", 0.831, 0.0006, 0.5586], ["C", 0.6643, 0.1679, 0.5594], ["C", 0.8378, 0.5024, 0.5597], ["C", 0.0009, 0.8385, 0.5576], ["C", 0.9963, 0.3337, 0.5588], ["Si", 0.1664, 0.6671, 0.5189], ["Si", 0.3344, 0.0003, 0.5185], ["Si", 0.1664, 0.1654, 0.517], ["Si", 0.3343, 0.5008, 0.5167], ["Si", 0.5004, 0.8338, 0.5188], ["Si", 0.5012, 0.333, 0.5184], ["Si", 0.6669, 0.6656, 0.5188], ["Si", 0.8319, 0.9995, 0.519], ["Si", 0.6656, 0.1664, 0.5196], ["Si", 0.8345, 0.5006, 0.5198], ["Si", 0.9995, 0.8338, 0.5185], ["Si", 0.9976, 0.3335, 0.5179], ["C", 0.1667, 0.5, 0.5053], ["C", 0.3333, 0.8333, 0.5053], ["C", 0.1667, 1.0, 0.5053], ["C", 0.3333, 0.3333, 0.5053], ["C", 0.5, 0.6667, 0.5053], ["C", 0.5, 0.1667, 0.5053], ["C", 0.6667, 0.5, 0.5053], ["C", 0.8333, 0.8333, 0.5053], ["C", 0.6667, 1.0, 0.5053], ["C", 0.8333, 0.3333, 0.5053], ["C", 0.0, 0.6667, 0.5053], ["C", 0.0, 0.1667, 0.5053], ["Si", 0.1667, 0.5, 0.4658], ["Si", 0.3333, 0.8333, 0.4658], ["Si", 0.1667, 1.0, 0.4658], ["Si", 0.3333, 0.3333, 0.4658], ["Si", 0.5, 0.6667, 0.4658], ["Si", 0.5, 0.1667, 0.4658], ["Si", 0.6667, 0.5, 0.4658], ["Si", 0.8333, 0.8333, 0.4658], ["Si", 0.6667, 1.0, 0.4658], ["Si", 0.8333, 0.3333, 0.4658], ["Si", 0.0, 0.6667, 0.4658], ["Si", 0.0, 0.1667, 0.4658], ["C", 0.1667, 0.6667, 0.4527], ["C", 0.3333, 0.0, 0.4527], ["C", 0.1667, 0.1667, 0.4527], ["C", 0.3333, 0.5, 0.4527], ["C", 0.5, 0.8333, 0.4527], ["C", 0.5, 0.3333, 0.4527], ["C", 0.6667, 0.6667, 0.4527], ["C", 0.8333, 0.0, 0.4527], ["C", 0.6667, 0.1667, 0.4527], ["C", 0.8333, 0.5, 0.4527], ["C", 0.0, 0.8333, 0.4527], ["C", 0.0, 0.3333, 0.4527], ["Si", 0.1667, 0.6667, 0.4134], ["Si", 0.3333, 0.0, 0.4134], ["Si", 0.1667, 0.1667, 0.4134], ["Si", 0.3333, 0.5, 0.4134], ["Si", 0.5, 0.8333, 0.4134], ["Si", 0.5, 0.3333, 0.4134], ["Si", 0.6667, 0.6667, 0.4134], ["Si", 0.8333, 0.0, 0.4134], ["Si", 0.6667, 0.1667, 0.4134], ["Si", 0.8333, 0.5, 0.4134], ["Si", 0.0, 0.8333, 0.4134], ["Si", 0.0, 0.3333, 0.4134], ["C", 1.0, 0.5, 0.4004], ["C", 0.1667, 0.8333, 0.4004], ["C", 0.0, 0.0, 0.4004], ["C", 0.1667, 0.3333, 0.4004], ["C", 0.3333, 0.6667, 0.4004], ["C", 0.3333, 0.1667, 0.4004], ["C", 0.5, 0.5, 0.4004], ["C", 0.6667, 0.8333, 0.4004], ["C", 0.5, 1.0, 0.4004], ["C", 0.6667, 0.3333, 0.4004], ["C", 0.8333, 0.6667, 0.4004], ["C", 0.8333, 0.1667, 0.4004], ["Si", 1.0, 0.5, 0.361], ["Si", 0.1667, 0.8333, 0.361], ["Si", 0.0, 0.0, 0.361], ["Si", 0.1667, 0.3333, 0.361], ["Si", 0.3333, 0.6667, 0.361], ["Si", 0.3333, 0.1667, 0.361], ["Si", 0.5, 0.5, 0.361], ["Si", 0.6667, 0.8333, 0.361], ["Si", 0.5, 1.0, 0.361], ["Si", 0.6667, 0.3333, 0.361], ["Si", 0.8333, 0.6667, 0.361], ["Si", 0.8333, 0.1667, 0.361], ["C", 0.1667, 0.6667, 0.3478], ["C", 0.3333, 0.0, 0.3478], ["C", 0.1667, 0.1667, 0.3478], ["C", 0.3333, 0.5, 0.3478], ["C", 0.5, 0.8333, 0.3478], ["C", 0.5, 0.3333, 0.3478], ["C", 0.6667, 0.6667, 0.3478], ["C", 0.8333, 0.0, 0.3478], ["C", 0.6667, 0.1667, 0.3478], ["C", 0.8333, 0.5, 0.3478], ["C", 0.0, 0.8333, 0.3478], ["C", 0.0, 0.3333, 0.3478], ["H", 0.1667, 0.6667, 0.3256], ["H", 0.3333, 0.0, 0.3256], ["H", 0.1667, 0.1667, 0.3256], ["H", 0.3333, 0.5, 0.3256], ["H", 0.5, 0.8333, 0.3256], ["H", 0.5, 0.3333, 0.3256], ["H", 0.6667, 0.6667, 0.3256], ["H", 0.8333, 0.0, 0.3256], ["H", 0.6667, 0.1667, 0.3256], ["H", 0.8333, 0.5, 0.3256], ["H", 0.0, 0.8333, 0.3256], ["H", 0.0, 0.3333, 0.3256], ["Si", 0.0003, 0.5041, 0.9985], ["Si", 0.1662, 0.8332, 0.0015], ["Si", 0.9883, 0.993, 0.9968], ["Si", 0.1673, 0.3301, 0.9956], ["Si", 0.3298, 0.6673, 0.9978], ["Si", 0.3357, 0.1645, 0.9987], ["Si", 0.5015, 0.5081, 0.9966], ["Si", 0.6661, 0.8322, 0.0072], ["Si", 0.5106, 0.0005, 0.0], ["Si", 0.6702, 0.3352, 0.997], ["Si", 0.8356, 0.6669, 0.0007], ["Si", 0.8336, 0.1681, 0.01], ["C", 0.1664, 0.6662, 0.0132], ["C", 0.3392, 1.0, 0.0126], ["C", 0.1641, 0.1621, 0.0107], ["C", 0.3316, 0.5004, 0.0111], ["C", 0.4983, 0.8299, 0.0134], ["C", 0.501, 0.3363, 0.0109], ["C", 0.6688, 0.6668, 0.0135], ["C", 0.8321, 0.0002, 0.0149], ["C", 0.6676, 0.169, 0.0142], ["C", 0.834, 0.5, 0.0129], ["C", 0.9992, 0.8348, 0.0133], ["C", 0.0027, 0.3354, 0.0118], ["Si", 0.1661, 0.6659, 0.0521], ["Si", 0.3345, 0.0003, 0.052], ["Si", 0.1669, 0.1657, 0.0508], ["Si", 0.3326, 0.499, 0.0508], ["Si", 0.4983, 0.8317, 0.0531], ["Si", 0.4998, 0.3344, 0.0509], ["Si", 0.6663, 0.6657, 0.0531], ["Si", 0.8338, 0.9996, 0.0544], ["Si", 0.6657, 0.1678, 0.0534], ["Si", 0.8336, 0.5003, 0.0518], ["Si", 0.0005, 0.834, 0.0522], ["Si", 0.0018, 0.3352, 0.0526], ["C", 0.1667, 0.5, 0.0654], ["C", 0.3333, 0.8333, 0.0654], ["C", 0.1667, 1.0, 0.0654], ["C", 0.3333, 0.3333, 0.0654], ["C", 0.5, 0.6667, 0.0654], ["C", 0.5, 0.1667, 0.0654], ["C", 0.6667, 0.5, 0.0654], ["C", 0.8333, 0.8333, 0.0654], ["C", 0.6667, 1.0, 0.0654], ["C", 0.8333, 0.3333, 0.0654], ["C", 0.0, 0.6667, 0.0654], ["C", 0.0, 0.1667, 0.0654], ["Si", 0.1667, 0.5, 0.1049], ["Si", 0.3333, 0.8333, 0.1049], ["Si", 0.1667, 1.0, 0.1049], ["Si", 0.3333, 0.3333, 0.1049], ["Si", 0.5, 0.6667, 0.1049], ["Si", 0.5, 0.1667, 0.1049], ["Si", 0.6667, 0.5, 0.1049], ["Si", 0.8333, 0.8333, 0.1049], ["Si", 0.6667, 1.0, 0.1049], ["Si", 0.8333, 0.3333, 0.1049], ["Si", 0.0, 0.6667, 0.1049], ["Si", 0.0, 0.1667, 0.1049], ["C", 0.1667, 0.6667, 0.118], ["C", 0.3333, 0.0, 0.118], ["C", 0.1667, 0.1667, 0.118], ["C", 0.3333, 0.5, 0.118], ["C", 0.5, 0.8333, 0.118], ["C", 0.5, 0.3333, 0.118], ["C", 0.6667, 0.6667, 0.118], ["C", 0.8333, 0.0, 0.118], ["C", 0.6667, 0.1667, 0.118], ["C", 0.8333, 0.5, 0.118], ["C", 0.0, 0.8333, 0.118], ["C", 0.0, 0.3333, 0.118], ["Si", 0.1667, 0.6667, 0.1573], ["Si", 0.3333, 0.0, 0.1573], ["Si", 0.1667, 0.1667, 0.1573], ["Si", 0.3333, 0.5, 0.1573], ["Si", 0.5, 0.8333, 0.1573], ["Si", 0.5, 0.3333, 0.1573], ["Si", 0.6667, 0.6667, 0.1573], ["Si", 0.8333, 0.0, 0.1573], ["Si", 0.6667, 0.1667, 0.1573], ["Si", 0.8333, 0.5, 0.1573], ["Si", 0.0, 0.8333, 0.1573], ["Si", 0.0, 0.3333, 0.1573], ["C", 1.0, 0.5, 0.1703], ["C", 0.1667, 0.8333, 0.1703], ["C", 0.0, 0.0, 0.1703], ["C", 0.1667, 0.3333, 0.1703], ["C", 0.3333, 0.6667, 0.1703], ["C", 0.3333, 0.1667, 0.1703], ["C", 0.5, 0.5, 0.1703], ["C", 0.6667, 0.8333, 0.1703], ["C", 0.5, 1.0, 0.1703], ["C", 0.6667, 0.3333, 0.1703], ["C", 0.8333, 0.6667, 0.1703], ["C", 0.8333, 0.1667, 0.1703], ["Si", 1.0, 0.5, 0.2097], ["Si", 0.1667, 0.8333, 0.2097], ["Si", 0.0, 0.0, 0.2097], ["Si", 0.1667, 0.3333, 0.2097], ["Si", 0.3333, 0.6667, 0.2097], ["Si", 0.3333, 0.1667, 0.2097], ["Si", 0.5, 0.5, 0.2097], ["Si", 0.6667, 0.8333, 0.2097], ["Si", 0.5, 1.0, 0.2097], ["Si", 0.6667, 0.3333, 0.2097], ["Si", 0.8333, 0.6667, 0.2097], ["Si", 0.8333, 0.1667, 0.2097], ["C", 0.1667, 0.6667, 0.2229], ["C", 0.3333, 0.0, 0.2229], ["C", 0.1667, 0.1667, 0.2229], ["C", 0.3333, 0.5, 0.2229], ["C", 0.5, 0.8333, 0.2229], ["C", 0.5, 0.3333, 0.2229], ["C", 0.6667, 0.6667, 0.2229], ["C", 0.8333, 0.0, 0.2229], ["C", 0.6667, 0.1667, 0.2229], ["C", 0.8333, 0.5, 0.2229], ["C", 0.0, 0.8333, 0.2229], ["C", 0.0, 0.3333, 0.2229], ["H", 0.1667, 0.6667, 0.2452], ["H", 0.3333, 0.0, 0.2452], ["H", 0.1667, 0.1667, 0.2452], ["H", 0.3333, 0.5, 0.2452], ["H", 0.5, 0.8333, 0.2452], ["H", 0.5, 0.3333, 0.2452], ["H", 0.6667, 0.6667, 0.2452], ["H", 0.8333, 0.0, 0.2452], ["H", 0.6667, 0.1667, 0.2452], ["H", 0.8333, 0.5, 0.2452], ["H", 0.0, 0.8333, 0.2452], ["H", 0.0, 0.3333, 0.2452], ["O", 0.2785, 0.4957, 0.7569], ["N", 0.2695, 0.9382, 0.6613], ["Y", 0.8716, 0.0349, 0.7068], ["N", 0.3533, 0.3076, 0.9114], ["Y", 0.356, 0.9611, 0.9419], ["O", 0.2133, 0.6157, 0.8218], ["O", 0.8326, 0.6694, 0.9668], ["O", 0.701, 0.018, 0.8506], ["N", 0.972, 0.9382, 0.6773], ["O", 0.7902, 0.8264, 0.7292], ["N", 0.8083, 0.6406, 0.9074], ["O", 0.0298, 0.6474, 0.8659], ["O", 0.5921, 0.1839, 0.795], ["O", 0.9155, 0.3305, 0.7738], ["Y", 0.66, 0.5539, 0.6283], ["N", 0.3895, 0.2795, 0.6714], ["O", 0.9919, 0.687, 0.7329], ["N", 0.6399, 0.1564, 0.6645], ["Y", 0.8093, 0.2346, 0.8147], ["O", 0.8535, 0.6933, 0.6056], ["Ba", 0.224, 0.3341, 0.6244], ["O", 0.3147, 0.1706, 0.6034], ["N", 0.8111, 0.4231, 0.8315], ["Y", 0.6118, 0.3326, 0.6885], ["O", 0.0131, 0.0273, 0.6051], ["Y", 0.3554, 0.5382, 0.8019], ["Y", 0.655, 0.9733, 0.6315], ["Y", 0.9581, 0.8407, 0.7653], ["O", 0.9847, 0.0401, 0.7847], ["O", 0.0758, 0.0731, 0.8714], ["Y", 0.9956, 0.6789, 0.9401], ["Y", 0.559, 0.1206, 0.7511], ["O", 0.5647, 0.3378, 0.8718], ["O", 0.3315, 0.6852, 0.9641], ["Y", 0.9938, 0.8297, 0.8806], ["Y", 0.7357, 0.7717, 0.9369], ["Ba", 0.8458, 0.2253, 0.9446], ["O", 0.3375, 0.6392, 0.6031], ["O", 0.1413, 0.8199, 0.7842], ["O", 0.3482, 0.0143, 0.7242], ["Y", 0.562, 0.8018, 0.7468], ["Y", 0.8018, 0.454, 0.8778], ["O", 0.4701, 0.4811, 0.6034], ["Y", 0.3213, 0.515, 0.9361], ["Y", 0.3408, 0.1281, 0.8838], ["O", 0.2752, 0.5198, 0.8874], ["Y", 0.0879, 0.2689, 0.7669], ["O", 0.443, 0.8977, 0.7672], ["O", 0.3369, 0.1477, 0.9642], ["N", 0.0265, 0.5021, 0.6109], ["O", 0.9168, 0.3365, 0.8906], ["Y", 0.4608, 0.9398, 0.6884], ["O", 0.5428, 0.6961, 0.9079], ["Ba", 0.2949, 0.4681, 0.7066], ["O", 0.0025, 0.509, 0.9646], ["Y", 0.8736, 0.7206, 0.6979], ["N", 0.6787, 0.3197, 0.9626], ["Y", 0.0289, 0.8795, 0.6322], ["Y", 0.2244, 0.0704, 0.6911], ["N", 0.1569, 0.3233, 0.9605], ["O", 0.3761, 0.7391, 0.7177], ["N", 0.8153, 0.6365, 0.7862], ["Y", 0.4485, 0.1425, 0.6333], ["O", 0.5418, 0.9995, 0.9671], ["Y", 0.5755, 0.8987, 0.8886], ["O", 0.563, 0.7386, 0.789], ["Y", 0.8323, 0.3567, 0.6336], ["N", 0.4805, 0.977, 0.608], ["O", 0.4762, 0.8073, 0.6575], ["O", 0.0106, 0.2613, 0.8365], ["O", 0.1635, 0.8392, 0.6038], ["N", 0.5238, 0.5339, 0.8334], ["Y", 0.4724, 0.5021, 0.8797], ["N", 0.6566, 0.3514, 0.6094], ["Y", 0.1191, 0.106, 0.8249], ["Y", 0.9974, 0.659, 0.8192], ["O", 0.1631, 0.8311, 0.9678], ["O", 0.4677, 0.014, 0.9008], ["O", 0.2468, 0.3001, 0.7995], ["O", 0.7792, 0.9846, 0.909], ["O", 0.8252, 0.1712, 0.607], ["Y", 0.1514, 0.1281, 0.939], ["N", 0.5223, 0.5452, 0.9618], ["O", 0.9503, 0.8322, 0.834], ["O", 0.3335, 0.1211, 0.8369], ["N", 0.9345, 0.9759, 0.963], ["Y", 0.5641, 0.3942, 0.938], ["N", 0.1641, 0.9304, 0.9133], ["N", 0.7677, 0.5384, 0.668], ["O", 0.077, 0.2001, 0.7222], ["Ba", 0.3927, 0.9177, 0.8168], ["Y", 0.9077, 0.1343, 0.8746], ["Y", 0.8402, 0.4811, 0.7589], ["O", 0.6736, 0.8194, 0.6056], ["Y", 0.2393, 0.7936, 0.7448], ["O", 0.6612, 0.0171, 0.7254], ["Y", 0.5492, 0.3335, 0.8259], ["Y", 0.287, 0.7669, 0.6294], ["O", 0.6596, 0.3445, 0.7334], ["Y", 0.1107, 0.4866, 0.8598], ["Y", 0.7154, 0.725, 0.8162]]}, "definitions": "The barrier for holes is the channel's valence edge less the insulator's, and that for electrons is the insulator's conduction edge less the channel's. By our own rule, the glass's valence edge passes over one filled level for every 20 anions, which in oxides usually puts it 0.2 to 0.7 eV under the highest, and with nitrogen can put it further. Its conduction edge passes over up to as many empty levels that are spread over fewer than ten atoms.", "run_times": ["r²SCAN and HSE06 on the channel's crystal (8 atoms): 8 s on 16 vCPUs (Intel Xeon).", "melt, quench and vibrations of the glass with PET-MAD, 6 runs (95 atoms): 1,843 to 1,919 s each on 4 vCPUs (AMD EPYC).", "r²SCAN relaxation of the glass in the DFT code, 6 runs (95 atoms): 314 to 1,326 s each on 16 vCPUs (Intel Xeon).", "levels of the glass in the DFT code, once with HSE06 and twice with dielectric-dependent PBE0, 6 runs (95 atoms): 331 to 660 s each on 16 vCPUs (Intel Xeon).", "melt and quench of the insulator on the channel with PET-MAD, 10 runs (269 atoms): 555 to 1,448 s each on 16 vCPUs (AMD EPYC, Intel Xeon).", "r²SCAN relaxation of the stack in the DFT code, 10 runs (365 atoms): 261 to 957 s each on 16 vCPUs (Intel Xeon)."]}